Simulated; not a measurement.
{"formula": "KCuUS4", "space_group": "P-1", "property": "magnetic ground state among collinear orders", "method": {"name": "r²SCAN", "program": "dft", "known_error": "On compounds of Ce, Yb and the actinides in our tests, it told rightly whether a magnet has a net moment or is an antiferromagnet in 29 of 41, and gave moments to 30 of 43 that have no magnetic order. Its competing phases and elements may have used any of our builds. Put on one zero, their energies agreed within 0.13 meV per atom in nine of ten, but about one magnetic run in fifty ended in another state."}, "notes": ["The moments are spins alone, and a site's is that within a sphere whose radius is about 0.4 of its atom's shortest bond.", "A label such as Cu1 counts that element's sites, in the structure's order.", "The values with spin–orbit coupling rest on a further run, with no atom moved and the spins started along c. All the others leave it out. A small change in an actinide's spin doesn't show that the coupling matters little.", "A partly filled 5f shell has several states in r²SCAN, and a calculation can end in one that is up to 0.1 eV per atom above the lowest, with another gap and another ranking of the magnetic orders. An order of the 5f electrons can distort a crystal far more here than it really does: in our tests it strained a cubic one by 3.5%.", "The moments on uranium are the spins alone, without the orbital moment, which opposes the spin and is usually as large or larger. The real moments on uranium, and their order, may be quite different, or they may vanish.", "r²SCAN puts the filled 5f levels of uranium too high and the empty ones too low, so the real gap may be much wider than r²SCAN's.", "With spin–orbit coupling a gap in r²SCAN is usually too narrow, so it needn't be nearer the real one than the gap without."], "caution": "Some of these results are doubtful; see the notes after them.", "values": {"magnetic_order": "ferrimagnetic", "kind_of_order_is_decided_in_this_method": false, "net_moment_μB_per_formula_unit": 0.0, "site_moments_μB": {"Cu1": 0.03, "U1": 1.22, "U2": -1.25, "S4": -0.06, "S2": 0.06, "S6": 0.04}, "with_spin_orbit": {"sizes_of_spin_moments_μB": {"U": 1.09}}, "without_it_on_the_same_k_points": {"sizes_of_spin_moments_μB": {"U": 1.23}}}, "structure": {"cell": {"a": 6.692, "b": 8.87, "c": 11.746, "alpha": 89.86, "beta": 84.03, "gamma": 70.47}, "sites": [["K", "2i", 0.2203, 0.0593, 0.1303], ["K", "2i", 0.2484, 0.042, 0.6127], ["Cu", "2i", 0.2019, 0.3543, 0.3717], ["Cu", "2i", 0.303, 0.3094, 0.8847], ["U", "2i", 0.1894, 0.5802, 0.1255], ["U", "2i", 0.2925, 0.5364, 0.6602], ["S", "2i", 0.0015, 0.3985, 0.6593], ["S", "2i", 0.0016, 0.7988, 0.6208], ["S", "2i", 0.0952, 0.5734, 0.8856], ["S", "2i", 0.1014, 0.1498, 0.8817], ["S", "2i", 0.4162, 0.7165, 0.246], ["S", "2i", 0.4659, 0.3234, 0.4782], ["S", "2i", 0.4782, 0.7053, 0.9736], ["S", "2i", 0.479, 0.3031, 0.2115]], "relaxed_in": "r²SCAN", "starting_structure": "a calculated one from the Alexandria database"}, "ground_state": {"method": "r²SCAN", "program": "dft", "energy_above_hull_meV_per_atom": 45}, "notes_on_the_results": {"notes": ["By their coarse meshes of k-points, the list's energies can be several meV off.", "The crystal's relaxation began in space group P2_1/m with 14 atoms in the primitive cell, and didn't keep that symmetry.", "The magnetic order is undecided, since a start with parallel spins from this structure ends lower. The values are for the lowest order that the search found. Its opposed U moments are equal, as in an antiferromagnet, and it counts as ferrimagnetic only because no symmetry relates their sites. Spins are opposed in all of the U1–U2 pairs at 4.28 Å and in all at 4.34 Å. The pairs that S bridges at over 140° are U–S–U at 5.44 Å (141°), all opposed.", "This is the lowest state, but for one that is told of below, found from 18 collinear starts. The list's distances and energies, per U, are from rougher runs with fewer k-points, on one structure from earlier in the search, far from the final one. With the two compared states relaxed and with the full k-points, this state lies 144 meV per U below parallel spins. The order that is lowest in the list was relaxed too, and ended clearly higher. The list leaves out further states, from +7.0 up.", "This order ends lower than in the list, after a relaxation that strains the crystal by up to 5.8% and shifts atoms by up to 0.53 Å.", "A start with parallel spins that is relaxed from this order's structure ends 0.5 meV per U below it, whether or not its spins stayed parallel, which leaves the order in doubt. So the larger difference holds a change of structure, and isn't only a coupling of the spins.", "The ground state's band edges weren't searched for again with spin–orbit coupling, so its gap with that may be too wide."]}}